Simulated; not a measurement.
{"formula": "NaHfCl14", "space_group": "P1", "property": "a calculation that gave no result", "of": {"calculation": "a fit to the energies of spin orders", "settings": {"transition": "Curie"}}, "method": {"name": "a fit to the energies of spin orders, for the crystal as relaxed in r²SCAN+rVV10", "program": "The DFT code for the ground state"}, "notes": ["The remaining notes are on the crystal's structure and ground state.", "Where the moments lie on non-metals, the gap in r²SCAN+rVV10 can be far narrower than a hybrid functional's.", "r²SCAN+rVV10 can choose the wrong magnetic order, or give one to a crystal that really has none."], "caution": "The crystal's structure or ground state is in some doubt; see the notes after the results.", "structure": {"cell": {"a": 7.361, "b": 7.176, "c": 9.618, "alpha": 82.59, "beta": 72.91, "gamma": 71.65}, "sites": [["Na", "1a", 0, 0, 0], ["Hf", "1a", 0.464, 0.0139, 0.0647], ["Cl", "1a", 0.1246, 0.1383, 0.7029], ["Cl", "1a", 0.0433, 0.6605, 0.6977], ["Cl", "1a", 0.1287, 0.2656, 0.1236], ["Cl", "1a", 0.2143, 0.6289, 0.8328], ["Cl", "1a", 0.2853, 0.7592, 0.1229], ["Cl", "1a", 0.3462, 0.0793, 0.332], ["Cl", "1a", 0.4268, 0.5342, 0.3566], ["Cl", "1a", 0.4725, 0.0087, 0.8148], ["Cl", "1a", 0.5146, 0.355, 0.5192], ["Cl", "1a", 0.6354, 0.2616, 0.0139], ["Cl", "1a", 0.7082, 0.9417, 0.4369], ["Cl", "1a", 0.8449, 0.6544, 0.4555], ["Cl", "1a", 0.7563, 0.7617, 0.0879], ["Cl", "1a", 0.8941, 0.2343, 0.6124]], "relaxed_in": "r²SCAN+rVV10", "starting_structure": "a calculated one from the Alexandria database"}, "ground_state": {"method": "r²SCAN+rVV10", "program": "dft", "energy_above_hull_meV_per_atom": 88, "magnetic_order": "ferromagnetic", "kind_of_order_is_decided_in_this_method": false}, "notes_on_the_results": {"notes": ["The calculation in r²SCAN+rVV10 gave no ordering temperature. The couplings were to be fitted to the energies of collinear orders. 19 runs were made, in cells of up to 32 atoms, of which 8 are left out, for moments that changed their sizes or directions. The k-meshes have 24 to 48 points. That leaves too few to fix the couplings, so there are no values. Spins that turn over or change size with their order don't follow a Heisenberg model.", "The remaining notes are on the crystal's structure and ground state.", "The crystal's relaxation moved far from the starting structure.", "The magnetic order is undecided, since the lowest states are too close to rank with confidence."]}, "run_times": {"this_calculation": ["r²SCAN+rVV10 single point, 19 runs (spin-polarised): from 10 s (16 atoms, 48 k-points) to 71 s (32 atoms, 24 k-points) on 16 vCPUs, summing to 15 min."]}}